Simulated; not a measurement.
{"title": "The residual resistivity of PdAl (B20) with a long-range order of 0.00", "composition, at.%": {"Al": 50.0, "Pd": 50.0}, "the perfect crystal": "PdAl (B20), P2_13 (198)", "series": ["The residual resistivity of PdAl (B20) as it loses its order", "The residual resistivity of aluminides with a long-range order of about 0"], "method": "The Kubo–Greenwood formula, summed by our own script on the levels and velocities of plane-wave PAW DFT in VASP 6.6.1, in r²SCAN, PBEsol and LDA, all on structures that PBEsol relaxed at 400 eV on 2×2×2 k-points. Each method has one self-consistent run on each cell, on 8 other inequivalent k-points, at 400 eV, with a Gaussian smearing of 0.1 eV and the PBE PAW datasets Al and Pd. These cells have no spin, since PBEsol, begun with parallel moments, had kept none over 0.15 μB by the end of its relaxation, though its iterations can lose weak ones. A periodic cell conducts perfectly by itself, so each one's conductivity, as a mean over directions, was summed with an added scattering rate η of 0.1 to 0.5 eV (a Lorentzian's half width), and fitted to 1/(ρ + aη) + cη. The result is the cells' mean ρ, and the extrapolation is our own. The atoms are at rest, so it leaves out phonons, as well as grain boundaries, surfaces, spin–orbit coupling and localisation beyond the cell.", "structures found by": "Three supercells of different shapes each had 96 Al and 96 Pd sites. In each, 48 random atoms of each element swapped places. The long-range order is 1 less the shares of each element's sites that hold the other, so that 0 is random. Each cell was shaken and relaxed on the learned potential PET-MAD, and PBEsol then relaxed its atoms and its cell. The disorder is frozen in, and wasn't annealed. We didn't calculate whether the crystal would hold so much, or would hold it in this form, so a real film may instead have other defects, clusters or a second phase.", "our tests": "We compared about 680 of our results with about 3 defects for each 100 sites, in PBEsol, with the dilute limit by another method and program, which they needn't match exactly. In hosts with ample carriers, about 530 defects with no spin gave a median of 0.99 times that limit, with four fifths between 0.78 and 1.22 times, and all between 0.3 and 2.5. Another 70 weak scatterers, whose limit is under 5 µΩ·cm, gave 0.8 to 2.3 times, and 34 that were run with spin 0.2 to 1.9. In semimetals and other hosts with few carriers, 46 gave 0.1 to 3.3 times. That leaves out the cases that we call unresolved and ten whose guests lay in another place, and no larger amount was compared. The functionals share these errors, so their spread is no bound on them.", "lab check": "This method narrowly passed its lab check on crystals. r²SCAN (or PBEsol, for three with moments) was off by a factor of 1.32 on average, where our limit for passing is 1.35, against the measured residual resistivities of 21 crystals with 2 to 26% of vacancies or solutes. It gave 0.6 to 1.3 times the measured value, but 3.5 times for one nitride whose perfect crystal is unstable. It put in the right order all ten pairs that differ only in amount, and whose measured values differ by over 20%. None had interstitials or exchanged atoms, and none was of NiAl, TiN, Ru, Mo, Rh or Ir.", "doubts": ["Some of these results are doubtful; see the notes after them."], "results": {"r²SCAN": {"the residual resistivity, in µΩ·cm": 116, "the same from each cell alone, µΩ·cm": [116, 124, 109], "the same from η of 0.2 to 0.6 eV, µΩ·cm": 120, "states at the Fermi level, per eV and atom": 0.28, "the perfect crystal's states there": 0.25, "energy over the perfect crystal, eV per atom": 0.241}, "PBEsol": {"the residual resistivity, in µΩ·cm": 115, "the same from each cell alone, µΩ·cm": [115, 124, 107], "the same from η of 0.2 to 0.6 eV, µΩ·cm": 119, "states at the Fermi level, per eV and atom": 0.3, "the perfect crystal's states there": 0.26, "energy over the perfect crystal, eV per atom": 0.242}, "LDA": {"the residual resistivity, in µΩ·cm": 114, "the same from each cell alone, µΩ·cm": [114, 123, 106], "the same from η of 0.2 to 0.6 eV, µΩ·cm": 118, "states at the Fermi level, per eV and atom": 0.3, "the perfect crystal's states there": 0.26, "energy over the perfect crystal, eV per atom": 0.247}}, "the methods' range, as % of their mean": 2, "each element's rough share of the states at the Fermi level within the atoms' spheres, in r²SCAN, %": {"Al": 17, "Pd": 83}, "the relaxed cells, in PBEsol": {"density, g/cm³": 7.42, "the perfect crystal's density, g/cm³": 7.78, "swelling over the perfect crystal with as many sites, % by volume (unsure by 0.5 points or more)": 4.8, "the largest principal strain of any cell against the perfect crystal, at equal volumes, % (unsure by up to 2 points)": 18.5, "rms move of the atoms from their sites, Å": 1.25, "shortest and typical distance from an atom of the first element to the nearest of the second, Å": {"Al–Al": [2.56, 2.75], "Al–Pd": [2.34, 2.48], "Pd–Pd": [2.6, 2.77]}}, "the first cell": {"vectors, Å": [[-0.224, -10.481, -10.433], [0.965, -9.402, 9.356], [-14.736, 0.558, -0.892]], "atoms, Å": [["Al", -5.57, -9.92, 2.63], ["Al", -5.95, -14.27, 0.43], ["Al", -6.36, -11.67, -0.84], ["Al", -8.43, -10.34, 2.33], ["Al", -6.83, -8.42, -3.41], ["Al", -8.1, -7.19, -5.55], ["Al", -8.9, -9.69, -4.69], ["Al", -6.45, -4.7, -3.82], ["Al", -8.33, -5.17, -1.94], ["Al", -8.78, -7.63, 1.34], ["Al", -9.01, -9.38, -1.68], ["Al", -6.49, -4.12, 2.76], ["Al", -4.28, -15.63, -1.29], ["Al", -5.34, -7.54, 5.15], ["Al", -8.39, -7.87, 4.21], ["Al", -6.7, -15.72, -3.6], ["Al", -5.41, -18.14, -2.44], ["Al", -7.56, -12.36, 3.92], ["Al", -6.4, -10.1, 7.32], ["Al", -6.57, -9.61, -6.42], ["Al", -7.01, -3.18, -0.23], ["Al", -9.08, -3.64, 1.74], ["Al", -9.68, -2.88, -0.83], ["Al", -9.63, -11.6, -7.37], ["Al", -4.95, -10.87, -8.48], ["Al", -7.53, -11.93, -5.23], ["Al", -5.04, -11.34, -3.43], ["Al", -9.01, -8.82, -7.81], ["Al", -8.04, -18.68, -1.38], ["Al", -5.4, -7.14, -5.49], ["Al", -5.52, -16.72, 1.27], ["Al", -4.16, -12.69, 2.07], ["Al", -2.64, -9.91, 2.19], ["Al", -1.58, -13.26, 2.54], ["Al", -14.19, -11.06, -0.88], ["Al", -1.07, -5.04, -2.03], ["Al", -2.87, -8.4, -2.31], ["Al", -5.45, -7.44, -0.05], ["Al", -2.66, -4.93, 2.05], ["Al", -1.36, -7.05, 0.81], ["Al", -1.37, -8.57, 4.63], ["Al", -2.21, -5.76, 4.92], ["Al", -3.79, -7.48, 2.52], ["Al", -1.26, -18.42, -2.25], ["Al", 0.35, -14.82, -2.9], ["Al", -1.77, -2.17, 0.65], ["Al", -2.61, -11.67, 4.95], ["Al", -3.03, -9.93, 7.4], ["Al", 0.17, -10.89, 5.65], ["Al", -4.2, -3.39, -0.26], ["Al", -2.62, -11.83, -7.25], ["Al", -3.72, -13.76, -5.71], ["Al", -2.46, -11.36, -4.3], ["Al", -3.16, -13.49, -2.76], ["Al", -1.38, -13.99, -0.55], ["Al", -13.67, -10.32, -5.07], ["Al", -3.71, -4.6, -2.79], ["Al", -2.5, -9.93, -9.02], ["Al", -1.98, -16.64, 0.04], ["Al", -2.83, -6.76, -6.24], ["Al", -2.03, -9.44, -6.22], ["Al", -0.71, -8.18, -8.14], ["Al", -9.9, -14.65, 0.55], ["Al", -11.46, -12.42, 0.47], ["Al", -13.72, -12.68, 2.03], ["Al", -12.55, -15.01, 0.12], ["Al", -11.17, -11.34, 2.9], ["Al", -11.49, -9.06, -3.53], ["Al", -11.42, -5.96, -4.7], ["Al", -10.31, -6.9, -1.04], ["Al", -10.5, -9.69, 0.67], ["Al", -12.69, -8.53, -0.73], ["Al", -14.12, -8.06, 1.7], ["Al", -12.53, -6.05, 2.78], ["Al", -9.11, -15.66, -2.02], ["Al", -11.08, -7.6, 5.1], ["Al", -13.18, -7.21, 6.77], ["Al", -11.86, -15.52, -2.68], ["Al", -9.7, -15.84, -4.74], ["Al", -14.62, -1.9, -2.34], ["Al", -13.75, -3.31, -4.62], ["Al", -11.62, -9.28, 7.36], ["Al", -11.82, -2.41, -2.37], ["Al", -9.34, -10.37, 5.11], ["Al", -11.43, -13.98, -6.86], ["Al", -11.61, -4.66, 0.04], ["Al", 0.2, -15.24, -5.66], ["Al", -0.12, -4.57, 0.87], ["Al", -13.33, -11.79, -8.05], ["Al", -9.85, -11.76, -3.05], ["Al", -12.6, -11.98, -3.31], ["Al", -11.56, -10.21, -10.1], ["Al", -13.96, -9.12, -7.57], ["Al", -14.84, -9.85, -10.8], ["Al", -0.18, -7.03, -5.67], ["Al", -12.03, -7.24, -7.52], ["Pd", -9.28, -12.79, 2.06], ["Pd", -7.98, -13.82, -0.72], ["Pd", -6.64, -12.11, 1.62], ["Pd", -4.51, -10.7, 0.57], ["Pd", -5.89, -5.13, -1.33], ["Pd", -9.5, -7.52, -3.31], ["Pd", -7.66, -7.38, -1.18], ["Pd", -4.86, -6.88, -3.08], ["Pd", -4.53, -5.51, 3.89], ["Pd", -7.06, -9.46, 0.51], ["Pd", -6.42, -7.54, 2.56], ["Pd", -7.72, -5.42, 0.89], ["Pd", -7.28, -5.74, 4.53], ["Pd", -7.4, -7.67, 6.67], ["Pd", -4.22, -15.51, -3.88], ["Pd", -5.72, -1.08, -0.18], ["Pd", -5.09, -11.93, 4.21], ["Pd", -6.88, -9.82, 4.78], ["Pd", -8.99, -5.11, -4.53], ["Pd", -8.32, -2.79, -2.94], ["Pd", -3.75, -9.42, 4.42], ["Pd", -8.52, -1.18, 0.57], ["Pd", -7.08, -12.05, -7.7], ["Pd", -5.28, -9.37, -1.77], ["Pd", -6.13, -13.87, -5.26], ["Pd", -8.37, -13.77, -3.48], ["Pd", -8.91, -13.8, -6.29], ["Pd", -7.48, -10.99, -2.93], ["Pd", -5.76, -13.61, -2.43], ["Pd", -5.81, -14.54, 3.0], ["Pd", -7.0, -9.49, -9.1], ["Pd", -6.78, -16.42, -1.07], ["Pd", -7.91, -15.66, 1.62], ["Pd", -0.68, -10.88, 3.3], ["Pd", -0.28, -15.12, 1.48], ["Pd", -1.91, -11.73, 0.63], ["Pd", -3.46, -15.16, 1.39], ["Pd", -1.01, -9.28, -3.92], ["Pd", -2.15, -6.59, -3.88], ["Pd", -3.93, -9.11, -4.54], ["Pd", -3.02, -5.85, -0.73], ["Pd", -0.63, -7.55, -1.52], ["Pd", -14.1, -5.64, -4.44], ["Pd", -0.21, -6.86, 6.04], ["Pd", -0.47, -9.43, 0.59], ["Pd", -4.93, -5.39, 1.23], ["Pd", -3.18, -8.5, 0.16], ["Pd", -0.55, -6.36, 3.11], ["Pd", 0.47, -16.52, -1.03], ["Pd", -3.0, -7.63, 6.53], ["Pd", -1.94, -15.89, -2.39], ["Pd", -0.58, -13.26, 4.95], ["Pd", -5.36, -2.56, -2.49], ["Pd", -4.22, -4.83, -5.21], ["Pd", -2.37, -2.56, -1.87], ["Pd", -0.57, -11.58, -5.87], ["Pd", -4.2, -2.83, 2.25], ["Pd", -4.78, -11.4, -5.96], ["Pd", -1.52, -13.86, -4.56], ["Pd", -0.98, -3.34, 2.92], ["Pd", -13.86, -9.35, -2.78], ["Pd", -0.52, -12.35, -2.34], ["Pd", -3.9, -13.15, -0.48], ["Pd", -2.93, -10.92, -1.93], ["Pd", -4.32, -8.62, -7.4], ["Pd", -3.45, -18.46, -0.97], ["Pd", -10.41, -8.94, 3.15], ["Pd", -12.86, -10.31, 1.27], ["Pd", -9.03, -11.39, -0.36], ["Pd", -10.69, -4.71, -2.28], ["Pd", -12.45, -6.88, -2.59], ["Pd", -13.12, -7.95, -5.4], ["Pd", -13.48, -4.21, -2.06], ["Pd", -10.42, -8.13, -5.82], ["Pd", -9.88, -5.91, 3.12], ["Pd", -11.62, -10.74, -1.4], ["Pd", -13.6, -6.24, -0.07], ["Pd", -11.35, -7.38, 1.1], ["Pd", -12.52, -15.81, -5.23], ["Pd", -13.35, -8.24, 4.01], ["Pd", -10.41, -17.66, -2.9], ["Pd", -9.1, -9.96, 7.58], ["Pd", -10.24, -12.77, 4.69], ["Pd", -11.97, -10.37, 5.12], ["Pd", -13.54, -1.67, -0.18], ["Pd", -13.1, -3.79, 1.78], ["Pd", -11.03, -2.12, 1.22], ["Pd", -11.0, -13.67, -4.37], ["Pd", -11.49, -9.84, -7.69], ["Pd", -13.48, -13.31, -1.45], ["Pd", -13.35, -12.76, -5.59], ["Pd", -10.72, -13.61, -1.59], ["Pd", -11.06, -11.01, -5.21], ["Pd", -11.72, -14.23, 2.52], ["Pd", -12.21, -17.51, -0.6], ["Pd", -9.56, -17.16, -0.13]]}, "notes_on_the_results": {"doubts": ["In the relaxation up to 90% of a cell's atoms on sites moved by over 0.6 Å, so the lattice has partly rebuilt itself, and the name says only how it began.", "A cell changed its shape by 18%, which a film's surroundings might not allow."]}, "run_times": ["relaxations with the learned potential PET-MAD, and not DFT, 4 runs (192 atoms): 50 to 1,485 s each on 4 vCPUs (AMD EPYC).", "PBEsol test for moments, in VASP, 4 runs (192 atoms): 978 to 1,700 s each on 32 vCPUs (AMD EPYC).", "PBEsol relaxation, in VASP, 4 runs (192 atoms): 1,008 to 3,598 s each on 32 vCPUs (AMD EPYC).", "r²SCAN single point with optical matrix elements, in VASP, 6 runs (192 atoms): 1,023 to 2,481 s each on 32 vCPUs (AMD EPYC, Intel Xeon).", "PBEsol single point with optical matrix elements, in VASP, 6 runs (192 atoms): 852 to 1,994 s each on 32 vCPUs (AMD EPYC).", "LDA single point with optical matrix elements, in VASP, 6 runs (192 atoms): 1,001 to 1,459 s each on 32 vCPUs (AMD EPYC, Intel Xeon)."]}